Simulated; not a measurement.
{"formula": "TlPdInF6", "space_group": "C2", "property": "spin–orbit splittings at the band edges", "method": {"name": "r²SCAN with spin–orbit coupling", "program": "dft", "known_error": "In our tests on 11 semiconductors with no atom heavier than tellurium, r²SCAN's split-off energies were typically 5% under the measured ones (in Carrier and Wei, arXiv:cond-mat/0403409), while its gaps are usually too narrow, and its spin splittings have had only one test against measurement (Sakano et al., arXiv:1205.3005)."}, "notes": ["The bands, and so the gap, were made self-consistent with spin–orbit coupling, with no atom moved.", "Coordinates of k are in the reciprocal axes of the conventional cell.", "The remaining notes are on the crystal's structure and ground state.", "In our tests on compounds of Rh, Ir, Pd, Pt or Au with oxygen or a halogen, the gap in r²SCAN was typically 30 to 50% narrower than HSE06's, which may itself be too wide."], "structure": {"cell": {"a": 6.15, "b": 9.327, "c": 5.942, "beta": 94.44}, "sites": [["Tl", "2a", 0, 0, 0], ["Pd", "2b", 0, 0.6809, 0.5], ["In", "2b", 0, 0.3347, 0.5], ["F", "4c", 0.1264, 0.211, 0.7539], ["F", "4c", 0.1543, 0.5197, 0.6614], ["F", "4c", 0.193, 0.8301, 0.6521]], "relaxed_in": "r²SCAN", "starting_structure": "a calculated one from the Alexandria database"}, "values": {"r²SCAN_gap_without_the_coupling_eV": 1.62, "r²SCAN_gap_with_the_coupling_eV": 1.56, "valence_top_at": "near k = (0.27, 0.02, 0.46)", "conduction_bottom_at": "near k = (0.39, 0, −0.25)", "valence_spin_splitting_meV": 21, "conduction_spin_splitting_meV": 20}, "ground_state": {"method": "r²SCAN", "program": "dft", "energy_above_hull_meV_per_atom": 104, "magnetic_order": "none"}, "notes_on_the_results": {"notes": ["Without the coupling, neither edge is a threefold level that lies clear of the other bands, so no split-off energy is given.", "Spins at the valence edge: the band's two branches lie 21 meV apart, with their spins roughly along [1 0 1]. The edge is a valley away from the k-points at which time reversal makes them meet, so it has no linear coefficient.", "Spins at the conduction edge: the band's two branches lie 20 meV apart, with their spins roughly along [1 0 −2]. The edge is a valley away from the k-points at which time reversal makes them meet, so it has no linear coefficient."]}, "run_times": {"this_property": ["r²SCAN+SOC single point with band energies (9 atoms, 60 k-points, with a search for the band edges over many further k-points): 28 s on 16 vCPUs (Intel Xeon)."]}}